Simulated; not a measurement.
{"formula": "TiTa2Pt", "space_group": "Ama2", "property": "plasma frequency and Fermi velocity", "method": {"name": "r²SCAN", "program": "The DFT code and BoltzTraP2 26.3.1", "known_error": "In our tests on 28 metals, its plasma frequencies missed the measured ones by 13% in the median and were mostly too high, most of all in the magnets Fe and FeSn, at 1.7 and 2.6 times the measured."}, "notes": ["BoltzTraP2 interpolated the bands from 250 irreducible k-points. The sums over the Fermi surface are at 300 K, without spin–orbit coupling. The plasma frequency is Drude's, unscreened. All electrons are taken to have one mean free path λ, which isn't calculated. Correlations that make electrons heavier are left out."], "values": {"plasma_frequency_eV": 3.44, "rms_fermi_velocity_1e5_m_per_s": 4.06, "resistivity_times_mean_free_path_1e-16_ohm_m2": 17.7, "lowest_plasma_frequency_eV": 3.26, "highest_plasma_frequency_eV": 3.57, "resistivity_times_mean_free_path_along_best_axis_1e-16_ohm_m2": 16.5, "resistivity_times_mean_free_path_along_worst_axis_1e-16_ohm_m2": 19.9}, "structure": {"cell": {"a": 5.149, "b": 7.212, "c": 7.199}, "sites": [["Ti", "4b", 0.25, 0.1242, 0], ["Ta", "4a", 0, 0, 0.3729], ["Ta", "4b", 0.25, 0.3742, 0.2494], ["Pt", "4b", 0.25, 0.252, 0.6249]], "relaxed_in": "r²SCAN", "starting_structure": "a calculated one from the Open Quantum Materials Database"}, "ground_state": {"method": "r²SCAN", "program": "dft", "energy_above_hull_meV_per_atom": 0, "magnetic_order": "none"}, "notes_on_the_results": {"notes": ["The plasma frequency is 3.57 eV along c, 3.48 along b and 3.26 along a, with a root mean square of 3.44. On their own k-mesh, these sums have 0.46 states per eV and atom at the Fermi level.", "The resistivity times λ is 16.5 × 10⁻¹⁶ Ω m² along c, 17.0 along b and 19.9 along a, with a harmonic mean of 17.7."]}, "run_times": {"this_property": ["r²SCAN single point with band energies (8 atoms, 320 k-points, bands at 111 k-points): 28 s on 4 vCPUs (AMD EPYC).", "r²SCAN single point with band energies, 2 runs (8 atoms, 320 k-points): 14 s (bands at 250 k-points) and 20 s (bands at 320 k-points) on 16 vCPUs (AMD EPYC).", "BoltzTraP2, band interpolation and Boltzmann transport, 2 runs (8 atoms, 5 bands): 3 s (250 irreducible k-points) and 4 s (111 irreducible k-points) on 4 vCPUs (AMD EPYC).", "Together these used 11 vCPU-minutes."]}}